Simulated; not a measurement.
{"formula": "NbMnRuRh", "space_group": "F-43m", "property": "orbital make-up of the electronic states", "method": {"name": "r²SCAN, with Löwdin's projections of the states", "program": "our DFT code", "known_error": "In our tests on 61 crystals, our DFT code and VASP agreed within 0.05 eV on a centre and 1 point on a share nine times in ten, but another choice of orbitals often changes a share by 10 to 60% of itself, and typically moves a centre by 0.1 eV, or by 0.3 for an early metal's d and 0.7 for a metal's p."}, "notes": ["Our DFT code projects the states on free atoms' orbitals, made orthogonal by Löwdin's method, and our own script averages over energy, so counts and shares are approximate.", "A shell's centre is the mean energy of the middle 80% of its filled states, over all its element's atoms, and its marks are the means around their 10% and 90% points. Its count includes its share of the bonds, so a formally empty shell has one too.", "Energies are from the Fermi level, and states are counted down to −12 eV, or −17 for Nb 4d. A shell may have gaps between its marks, so its centre is a mean and needn't be a level. Weight in a distant band can pull a mark far out, and the centre too.", "Densities of states are of both spins, and are converged to about 5%, except beside narrow peaks and in dips. Those at the Fermi level are averaged over about 0.1 eV, so beside a steep edge they take in its tail.", "The rest of the states lies in shells that aren't named, such as most elements' outer s, or in no orbital, as between the atoms. Most metals' empty p shells aren't projected on, so their neighbours' counts and shares take in part of that weight.", "The remaining notes are on the crystal's structure and ground state.", "r²SCAN can give a metal moments that are too large, or that the real one lacks, and can choose the wrong order."], "values": {"filled_shells": {"Nb 4d": {"electrons_per_atom": 4.1, "centre_eV": -3.37, "lower_mark_eV": -5.3, "upper_mark_eV": -1.0}, "Mn 3d": {"electrons_per_atom": 5.5, "centre_eV": -3.09, "lower_mark_eV": -4.9, "upper_mark_eV": -1.3}, "Ru 4d": {"electrons_per_atom": 7.4, "centre_eV": -2.8, "lower_mark_eV": -4.9, "upper_mark_eV": -1.1}, "Rh 4d": {"electrons_per_atom": 8.3, "centre_eV": -3.48, "lower_mark_eV": -5.1, "upper_mark_eV": -1.6}}, "states_at_the_fermi_level_per_eV_per_atom": 0.2, "mean_states_per_eV_per_atom_in_ranges_from_the_fermi_level": {"−1.5 to 0 eV": 0.7, "−0.3 to 0 eV": 0.13, "0 to 0.3 eV": 0.31, "0 to 1.5 eV": 0.92}, "shares_at_the_fermi_level_percent": {"Nb 4d": 35, "Ru 4d": 18, "Rh 4d": 13, "Mn 3d": 13, "the rest": 21}, "states_at_the_fermi_level_per_eV_per_atom_of_its_element": {"Nb 4d": 0.28, "Mn 3d": 0.1, "Ru 4d": 0.14, "Rh 4d": 0.11}}, "structure": {"cell": {"a": 6.206}, "sites": [["Nb", "4a", 0, 0, 0], ["Mn", "4b", 0.5, 0.5, 0.5], ["Ru", "4c", 0.25, 0.25, 0.25], ["Rh", "4d", 0.75, 0.75, 0.75]], "relaxed_in": "r²SCAN", "starting_structure": "a calculated one from the Alexandria database"}, "ground_state": {"method": "r²SCAN", "program": "our DFT code", "energy_above_hull_meV_per_atom": 0, "magnetic_order": "ferromagnetic"}, "notes_on_the_results": {"notes": ["Within 1.5 eV of the Fermi level the density of states, per eV and atom and averaged over about 0.1 eV, is highest (1.41) at +1.05 eV. Within 1.5 eV of the Fermi level it is lowest (0.11) at −0.20 eV."]}, "run_times": {"this_property": ["Our DFT code, r²SCAN single point with density of states (4 atoms, 10×10×10 k-mesh, 18×18×18 k-mesh for the density of states, spin-polarised): 87 s on 4 vCPUs (Intel Xeon)."]}}